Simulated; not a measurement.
{"formula": "C7H9NOS", "space_group": "P2_1/c", "property": "electric field gradients and quadrupole couplings", "method": {"name": "r²SCAN+rVV10", "program": "dft", "known_error": "In our tests on 74 crystals, 83 quadrupole couplings of various elements lay typically 10% from the measured ones, and within 25% four times in five, though small ones can be far off."}, "notes": ["The gradients are for atoms at rest. Vzz is the tensor's principal value of largest size. A coupling is the size of eQVzz/h, for the isotope's tabulated quadrupole moment Q (Stone, IAEA, INDC(NDS)-0833, 2021). A site's number counts its element's sites in the structure's order.", "Our tests had no ²H, and no ¹⁴N in a molecule. Where water or a CH₃, NH₃ or NH₄ group turns, a measured coupling is an average, and can be far smaller.", "The remaining notes are on the crystal's structure and ground state.", "In a crystal of molecules, the gap in r²SCAN+rVV10 was typically 35 to 45% narrower than by G₀W₀ in our tests."], "structure": {"cell": {"a": 4.948, "b": 25.166, "c": 7.31, "beta": 127.32}, "sites": [["C", "4e", -0.0322, 0.1486, 0.1195], ["C", "4e", 0.0883, 0.6169, 0.0951], ["C", "4e", 0.0543, 0.1521, 0.3391], ["C", "4e", 0.2586, 0.6098, 0.5334], ["C", "4e", 0.3163, 0.5776, 0.2454], ["C", "4e", 0.401, 0.5751, 0.4655], ["C", "4e", 0.4655, 0.5398, 0.1702], ["H", "4e", -0.026, 0.1207, 0.5746], ["H", "4e", 0.0598, 0.7248, 0.7939], ["H", "4e", 0.2279, 0.1827, 0.4558], ["H", "4e", 0.3426, 0.7247, 0.7328], ["H", "4e", 0.3283, 0.6078, 0.7053], ["H", "4e", 0.5492, 0.561, 1.082], ["H", "4e", 0.2775, 0.5103, 0.0495], ["H", "4e", 0.3166, 0.0185, 0.1847], ["H", "4e", 0.5853, 0.5458, 0.5869], ["O", "4e", 0.2874, 0.2384, 0.2096], ["N", "4e", 0.147, 0.7049, 0.7168], ["S", "4e", 0.1817, 0.1918, 0.0493]], "relaxed_in": "r²SCAN+rVV10", "starting_structure": "a measured one from the Crystallography Open Database"}, "values": {"sites": {"C1": {"Vzz_1e21_V_per_m2": -2.23, "asymmetry": 0.68}, "C2": {"Vzz_1e21_V_per_m2": 2.75, "asymmetry": 0.11}, "C3": {"Vzz_1e21_V_per_m2": 3.33, "asymmetry": 0.22}, "C4": {"Vzz_1e21_V_per_m2": 2.96, "asymmetry": 0.12}, "C5": {"Vzz_1e21_V_per_m2": 3.15, "asymmetry": 0.29}, "C6": {"Vzz_1e21_V_per_m2": 2.55, "asymmetry": 0.23}, "C7": {"Vzz_1e21_V_per_m2": 0.61, "asymmetry": 0.6}, "H1": {"Vzz_1e21_V_per_m2": 2.83, "asymmetry": 0.07, "isotope": "2H", "quadrupole_coupling_size_MHz": 0.196, "highest_NQR_line_MHz": 0.15}, "H2": {"Vzz_1e21_V_per_m2": 3.15, "asymmetry": 0.17, "isotope": "2H", "quadrupole_coupling_size_MHz": 0.217, "highest_NQR_line_MHz": 0.172}, "H3": {"Vzz_1e21_V_per_m2": 2.85, "asymmetry": 0.05, "isotope": "2H", "quadrupole_coupling_size_MHz": 0.197, "highest_NQR_line_MHz": 0.15}, "H4": {"Vzz_1e21_V_per_m2": 2.9, "asymmetry": 0.16, "isotope": "2H", "quadrupole_coupling_size_MHz": 0.2, "highest_NQR_line_MHz": 0.158}, "H5": {"Vzz_1e21_V_per_m2": 2.88, "asymmetry": 0.05, "isotope": "2H", "quadrupole_coupling_size_MHz": 0.199, "highest_NQR_line_MHz": 0.152}, "H6": {"Vzz_1e21_V_per_m2": 2.79, "asymmetry": 0.03, "isotope": "2H", "quadrupole_coupling_size_MHz": 0.192, "highest_NQR_line_MHz": 0.146}, "H7": {"Vzz_1e21_V_per_m2": 2.77, "asymmetry": 0.03, "isotope": "2H", "quadrupole_coupling_size_MHz": 0.192, "highest_NQR_line_MHz": 0.145}, "H8": {"Vzz_1e21_V_per_m2": 2.82, "asymmetry": 0.04, "isotope": "2H", "quadrupole_coupling_size_MHz": 0.195, "highest_NQR_line_MHz": 0.148}, "H9": {"Vzz_1e21_V_per_m2": 2.87, "asymmetry": 0.07, "isotope": "2H", "quadrupole_coupling_size_MHz": 0.199, "highest_NQR_line_MHz": 0.152}, "O": {"Vzz_1e21_V_per_m2": 14.4, "asymmetry": 0.26, "isotope": "17O", "quadrupole_coupling_size_MHz": 8.89, "highest_NQR_line_MHz": 2.63}, "N": {"Vzz_1e21_V_per_m2": -7.94, "asymmetry": 0.57, "Vzz_axis": "at 70° to the line to its nearest atom, an H", "isotope": "14N", "quadrupole_coupling_size_MHz": 3.92, "highest_NQR_line_MHz": 3.5}, "S": {"Vzz_1e21_V_per_m2": -21.2, "asymmetry": 0.25, "isotope": "33S", "quadrupole_coupling_size_MHz": 35.5, "highest_NQR_line_MHz": 18.0}}}, "ground_state": {"method": "r²SCAN+rVV10", "program": "dft", "energy_above_hull_meV_per_atom": 191, "magnetic_order": "none"}, "notes_on_the_results": {"notes": ["By Löwdin's projections, N's p orbital along the axis of Vzz holds 1.75 electrons, and the two across it 1.29 each on average. These counts move charge from anions to cations, so they compare only between sites with like neighbours, and to about 0.03 electron. In our tests such counts followed large changes of a gradient, but not always those of about 10%.", "The remaining notes are on the crystal's structure and ground state.", "Its volume ends 8% smaller than in the measured structure from which it began. The calculation leaves out thermal and zero-point expansion."]}, "run_times": {"this_property": ["r²SCAN+rVV10 single point with electric field gradients (76 atoms, 56 k-points): 46 s on 16 vCPUs (Intel Xeon).", "r²SCAN+rVV10 single point (76 atoms, 56 k-points): 38 s on 16 vCPUs (AMD EPYC).", "Together these used 22 vCPU-minutes."]}}